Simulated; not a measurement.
{"material": "amorphous Ba₀.₆Ti₀.₄O₁.₄ on 4H-SiC", "family": "amorphous insulators on GaN and silicon carbide", "design": {"channel": "4H-SiC", "host": "Ba", "guest": "Ti", "share": 0.4, "nitrogen": 0}, "what": "one cell of amorphous Ba₀.₆Ti₀.₄O₁.₄", "formula": "Ba24Ti16O56", "method": "Quenched from the melt with the learned potential PET-MAD, which also gave the vibrations, and relaxed with its cell in r²SCAN (our DFT code). The gap with vibrations is from one snapshot, so its difference from the gap at rest is noisy. A gap is at Γ. It passes over one filled level for every 20 anions, and up to as many empty ones that are spread over fewer than ten atoms. The optical permittivity is from r²SCAN in VASP.", "check_against_measurements": {"summary": "Barriers for holes were compared with 18 photoemission values from three groups, mostly of simple oxides on GaN. A change of insulator within one group's values was 0.63 eV off, against 1.03 eV for predicting no change, but among the metal oxides alone it was hardly better than predicting no change. Barriers for electrons failed the same check (1.6 eV off, no better than no change), and oxynitrides, the interface's own dipole and the other properties are unchecked.", "properties": {"barrier for holes": {"bar": "missed, with an error in a change of 0.63 eV, where 0.5 was allowed and predicting no change gives 1.03", "least_change_taken_as_resolved": "0.65 eV"}}, "failed": {"barrier for electrons": "an error in a change of 1.63 eV, against a bar of 0.50 and 1.60 for predicting no change"}}, "known_limit": "Against 12 measured cases on GaN and SiC, ten of this method's conduction edges were within about 0.8 eV, as often high as low. MgO's was about 3 eV too low, and that of an oxide of Al and Ti 1.5 eV too high. So a change in the barrier for electrons between insulators was no better than predicting none.", "caveats": ["By our own rule, a cell is partly crystallised if its cations' strongest Bragg peak is over half a perfect crystal's. Glassy ones have 0.15 to 0.4 of it, and some lie between.", "The hybrid's gaps of these glasses can miss those of real films by about 2 eV either way. Silica's is 9.9 eV against a measured 8.9 (Afanas'ev and Stesmans, 2000), and MgO's barriers on GaN are 2.3 eV for holes and 0.1 for electrons, against a measured 1.2 and 2.8 (Supardan and colleagues, 2019)."], "quench_ps": 14.1, "partly_crystallised": false, "density_g_cm3": 4.596, "optical_permittivity_zz": 3.45, "gap_ev": {"r2scan": 4.012, "hse06": 4.953, "dielectric_dependent_pbe0": 6.026, "dielectric_dependent_pbe0_with_vibrations": 5.893}, "cations": {"Ba": {"anions_around": 6.417, "median_bond_angstrom": 2.759}, "Ti": {"anions_around": 4.188, "median_bond_angstrom": 1.819}}, "largest_force_left_ev_angstrom": 0.045, "structure_from_learned_potential": {"lattice_angstrom": [[12.242, 0.0, 0.0], [0.0, 12.242, 0.0], [0.0, 0.0, 12.242]], "sites_fractional": [["O", 0.5673, 0.0427, 0.89], ["Ba", 0.1089, 0.268, 0.796], ["Ti", 0.9157, 0.0786, 0.045], ["O", 0.0281, 0.3965, 0.6453], ["Ba", 0.201, 0.095, 0.0431], ["Ba", 0.2486, 0.7817, 0.3455], ["O", 0.6205, 0.7163, 0.9381], ["O", 0.4292, 0.3868, 0.4238], ["O", 0.0191, 0.3486, 0.1706], ["O", 0.2659, 0.9501, 0.8901], ["Ba", 0.8375, 0.0709, 0.575], ["O", 0.7591, 0.143, 0.3796], ["Ti", 0.5918, 0.7191, 0.7193], ["O", 0.6534, 0.8399, 0.3673], ["Ti", 0.7336, 0.449, 0.6543], ["Ba", 0.8884, 0.5949, 0.9005], ["Ba", 0.7887, 0.9831, 0.2743], ["O", 0.4819, 0.6154, 0.7586], ["Ba", 0.7078, 0.6287, 0.4178], ["O", 0.5864, 0.8292, 0.1448], ["Ti", 0.6268, 0.4473, 0.1675], ["Ba", 0.9992, 0.8193, 0.1199], ["O", 0.2389, 0.0494, 0.2877], ["O", 0.4458, 0.1668, 0.3281], ["O", 0.5951, 0.4394, 0.6056], ["Ti", 0.3436, 0.2763, 0.3799], ["O", 0.4773, 0.6865, 0.3296], ["O", 0.5962, 0.5897, 0.1291], ["Ti", 0.3318, 0.6048, 0.7849], ["O", 0.2372, 0.5866, 0.4041], ["Ba", 0.4272, 0.5703, 0.5256], ["O", 0.7851, 0.1423, 0.088], ["O", 0.8903, 0.9414, 0.9981], ["O", 0.3197, 0.6243, 0.9364], ["O", 0.721, 0.3903, 0.071], ["O", 0.6797, 0.4314, 0.305], ["O", 0.249, 0.3299, 0.282], ["O", 0.5594, 0.1374, 0.6419], ["Ti", 0.6088, 0.141, 0.7851], ["Ba", 0.8307, 0.2947, 0.2421], ["Ba", 0.1225, 0.5738, 0.5954], ["Ba", 0.4498, 0.8739, 0.9544], ["O", 0.4043, 0.0449, 0.1211], ["O", 0.1127, 0.8223, 0.5201], ["O", 0.5767, 0.7198, 0.5748], ["Ti", 0.5357, 0.8145, 0.2899], ["O", 0.9482, 0.9583, 0.416], ["Ba", 0.4006, 0.2921, 0.6647], ["Ti", 0.0909, 0.3898, 0.0482], ["O", 0.1875, 0.2946, 0.0021], ["O", 0.2561, 0.6989, 0.7089], ["O", 0.8093, 0.7089, 0.0835], ["O", 0.1622, 0.5214, 0.0976], ["O", 0.3294, 0.9907, 0.6434], ["O", 0.8016, 0.3229, 0.5921], ["Ba", 0.619, 0.2734, 0.4569], ["Ba", 0.5592, 0.1818, 0.0568], ["O", 0.7417, 0.7144, 0.7506], ["O", 0.1303, 0.0542, 0.7308], ["O", 0.0307, 0.7505, 0.3146], ["Ba", 0.0965, 0.838, 0.7697], ["O", 0.3068, 0.1791, 0.8079], ["O", 0.5824, 0.2707, 0.8549], ["O", 0.9986, 0.417, 0.9365], ["Ti", 0.9892, 0.8194, 0.4401], ["O", 0.0038, 0.0556, 0.1627], ["Ba", 0.3583, 0.5083, 0.227], ["Ti", 0.3817, 0.0458, 0.2656], ["O", 0.5507, 0.8523, 0.7527], ["Ti", 0.272, 0.0412, 0.7708], ["O", 0.967, 0.3868, 0.4085], ["O", 0.296, 0.477, 0.7225], ["O", 0.7443, 0.4606, 0.8024], ["Ti", 0.1978, 0.6507, 0.0243], ["O", 0.8782, 0.7326, 0.4942], ["Ba", 0.819, 0.287, 0.9024], ["O", 0.9737, 0.6705, 0.7177], ["Ti", 0.6634, 0.7136, 0.0753], ["O", 0.0003, 0.1916, 0.5316], ["O", 0.2285, 0.739, 0.1345], ["O", 0.2739, 0.2232, 0.4961], ["O", 0.7946, 0.5673, 0.5955], ["Ba", 0.1606, 0.0392, 0.5245], ["Ba", 0.5646, 0.4813, 0.9079], ["Ti", 0.8582, 0.7265, 0.6492], ["Ba", 0.0834, 0.2028, 0.3145], ["O", 0.5022, 0.3779, 0.1362], ["Ba", 0.7494, 0.911, 0.8525], ["O", 0.9886, 0.1572, 0.9455], ["O", 0.7537, 0.117, 0.7766], ["O", 0.4316, 0.9178, 0.3354], ["Ti", 0.9495, 0.3299, 0.5436], ["Ba", 0.0664, 0.5299, 0.2982], ["O", 0.0803, 0.7061, 0.9572], ["Ba", 0.5079, 0.9416, 0.5652], ["O", 0.8806, 0.8714, 0.676]]}, "structure_after_r2scan": {"lattice_angstrom": [[12.412, -0.27, 0.062], [-0.27, 12.376, -0.478], [0.062, -0.478, 11.686]], "sites_fractional": [["O", 0.5767, 0.0397, 0.8838], ["Ba", 0.1369, 0.2937, 0.8034], ["Ti", 0.9449, 0.0905, 0.0211], ["O", 0.994, 0.3852, 0.692], ["Ba", 0.2266, 0.1545, 0.057], ["Ba", 0.2425, 0.7601, 0.3736], ["O", 0.6136, 0.6742, 0.9232], ["O", 0.4361, 0.3737, 0.4099], ["O", 0.0204, 0.3708, 0.19], ["O", 0.2649, 0.9565, 0.8905], ["Ba", 0.8199, 0.0525, 0.5484], ["O", 0.7505, 0.1331, 0.349], ["Ti", 0.5934, 0.7101, 0.7345], ["O", 0.6367, 0.8345, 0.3638], ["Ti", 0.7193, 0.4477, 0.6562], ["Ba", 0.8886, 0.619, 0.9083], ["Ba", 0.7765, 0.9597, 0.2386], ["O", 0.4662, 0.613, 0.7596], ["Ba", 0.6911, 0.6285, 0.4035], ["O", 0.5562, 0.8047, 0.1333], ["Ti", 0.6461, 0.4452, 0.1587], ["Ba", 0.0674, 0.8916, 0.1552], ["O", 0.2314, 0.0315, 0.2855], ["O", 0.4397, 0.1408, 0.3555], ["O", 0.5768, 0.4214, 0.634], ["Ti", 0.3483, 0.259, 0.3764], ["O", 0.4661, 0.6683, 0.3282], ["O", 0.6822, 0.5934, 0.1461], ["Ti", 0.321, 0.5982, 0.7918], ["O", 0.2168, 0.5652, 0.4105], ["Ba", 0.4177, 0.552, 0.5312], ["O", 0.7992, 0.1051, 0.0536], ["O", 0.9653, 0.9565, 0.954], ["O", 0.3056, 0.6275, 0.9499], ["O", 0.7244, 0.3568, 0.0663], ["O", 0.6837, 0.4138, 0.3002], ["O", 0.2742, 0.281, 0.2497], ["O", 0.5791, 0.1114, 0.624], ["Ti", 0.6262, 0.1267, 0.7743], ["Ba", 0.8356, 0.2699, 0.2187], ["Ba", 0.111, 0.5451, 0.6062], ["Ba", 0.4282, 0.867, 0.9608], ["O", 0.4096, 0.0405, 0.1235], ["O", 0.1048, 0.8443, 0.5284], ["O", 0.573, 0.7023, 0.5813], ["Ti", 0.517, 0.7968, 0.2871], ["O", 0.9327, 0.9418, 0.3896], ["Ba", 0.4159, 0.2558, 0.6632], ["Ti", 0.0841, 0.4226, 0.0638], ["O", 0.2017, 0.3538, 0.017], ["O", 0.2499, 0.6859, 0.7119], ["O", 0.7813, 0.7902, 0.0537], ["O", 0.1435, 0.5581, 0.1298], ["O", 0.3399, 0.0262, 0.6421], ["O", 0.7831, 0.3184, 0.595], ["Ba", 0.6198, 0.2573, 0.4448], ["Ba", 0.5661, 0.1828, 0.0484], ["O", 0.7477, 0.7309, 0.7474], ["O", 0.1405, 0.072, 0.7407], ["O", 0.0434, 0.7613, 0.3153], ["Ba", 0.0884, 0.8516, 0.7819], ["O", 0.3221, 0.1881, 0.8434], ["O", 0.5978, 0.2587, 0.8421], ["O", 0.9949, 0.4483, 0.9513], ["Ti", 0.9793, 0.821, 0.4492], ["O", 0.012, 0.0966, 0.1601], ["Ba", 0.3331, 0.4806, 0.2133], ["Ti", 0.373, 0.0239, 0.2694], ["O", 0.5498, 0.8403, 0.7701], ["Ti", 0.2764, 0.0542, 0.7823], ["O", 0.9814, 0.3936, 0.4486], ["O", 0.2839, 0.4637, 0.7276], ["O", 0.742, 0.4723, 0.8075], ["Ti", 0.1915, 0.6734, 0.0436], ["O", 0.8939, 0.6886, 0.4671], ["Ba", 0.8364, 0.2994, 0.8733], ["O", 0.9663, 0.6723, 0.7135], ["Ti", 0.659, 0.7131, 0.0636], ["O", 0.9842, 0.1866, 0.5361], ["O", 0.2464, 0.7775, 0.141], ["O", 0.2582, 0.2401, 0.4948], ["O", 0.7703, 0.5643, 0.5874], ["Ba", 0.1547, 0.0492, 0.5247], ["Ba", 0.5472, 0.4632, 0.8879], ["Ti", 0.8555, 0.7108, 0.6321], ["Ba", 0.0836, 0.2333, 0.3337], ["O", 0.5109, 0.4072, 0.1112], ["Ba", 0.761, 0.9211, 0.872], ["O", 0.0052, 0.2013, 0.9491], ["O", 0.7688, 0.1053, 0.7671], ["O", 0.4171, 0.8991, 0.3376], ["Ti", 0.9335, 0.3209, 0.5667], ["Ba", 0.0153, 0.5544, 0.321], ["O", 0.0808, 0.7286, 0.9766], ["Ba", 0.5016, 0.9161, 0.5733], ["O", 0.8875, 0.8555, 0.6146]]}, "run_times": ["r²SCAN and HSE06 on the channel's crystal in our DFT code (8 atoms): 8 s on 16 vCPUs (Intel Xeon).", "melt, quench and vibrations of the glass with PET-MAD, 6 runs (96 atoms): 1,860 to 1,978 s each on 4 vCPUs (AMD EPYC).", "r²SCAN relaxation of the glass in our DFT code, 6 runs (96 atoms): 281 to 970 s each on 16 vCPUs (AMD EPYC, Intel Xeon).", "levels of the glass in our DFT code, once with HSE06 and twice with dielectric-dependent PBE0, 6 runs (96 atoms): 340 to 769 s each on 16 vCPUs (AMD EPYC, Intel Xeon).", "melt and quench of the insulator on the channel with PET-MAD, 10 runs (269 atoms): 822 to 2,001 s each on 16 vCPUs (AMD EPYC, Intel Xeon).", "r²SCAN relaxation of the stack in our DFT code, 10 runs (365 atoms): 262 to 728 s each on 16 vCPUs (AMD EPYC, Intel Xeon)."]}